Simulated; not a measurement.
{"formula": "Sc3SeBr4Cl3", "space_group": "P3m1", "property": "orbital make-up of the electronic states", "method": {"name": "r²SCAN+rVV10, with Löwdin's projections of the states", "program": "our DFT code", "known_error": "In our tests on 61 crystals, our DFT code and VASP agreed within 0.05 eV on a centre and 1 point on a share nine times in ten, but another choice of orbitals often changes a share by 10 to 60% of itself, and typically moves a centre by 0.1 eV, or by 0.3 for an early metal's d and 0.7 for a metal's p."}, "notes": ["Our DFT code projects the states on free atoms' orbitals, made orthogonal by Löwdin's method, and our own script averages over energy, so counts and shares are approximate.", "A shell's centre is the mean energy of the middle 80% of its filled states, over all its element's atoms, and its marks are the means around their 10% and 90% points. Its count includes its share of the bonds, so a formally empty shell has one too.", "Energies are from the valence-band top, and states are counted down to −17 eV. A shell may have gaps between its marks, so its centre is a mean and needn't be a level. Weight in a distant band can pull a mark far out, and the centre too.", "The shares of the highest filled and the lowest empty state are means over any states that are degenerate with them. Those within 0.3 eV can differ, since a flatter band nearby can outweigh that state.", "The rest of the states lies in shells that aren't named, such as most elements' outer s, or in no orbital, as between the atoms. Most metals' empty p shells aren't projected on, so their neighbours' counts and shares take in part of that weight.", "The d shell of Sc is wide enough to take in part of the neighbours' states, so its weight in the filled states can be too high.", "These states are calculated without spin–orbit coupling, which would split Br 4p and Se 4p.", "The remaining notes are on the crystal's structure and ground state.", "The gap of a halide in r²SCAN+rVV10 is typically 25 to 35% too narrow, by our tests."], "values": {"filled_shells": {"Sc 3d": {"electrons_per_atom": 1.6, "centre_eV": null, "lower_mark_eV": null, "upper_mark_eV": -0.4}, "Se 4p": {"electrons_per_atom": 4.6, "centre_eV": -0.67, "lower_mark_eV": -2.6, "upper_mark_eV": -0.1}, "Br 4p": {"electrons_per_atom": 5.4, "centre_eV": -1.79, "lower_mark_eV": -3.2, "upper_mark_eV": -0.4}, "Cl 3p": {"electrons_per_atom": 5.4, "centre_eV": -2.38, "lower_mark_eV": -3.4, "upper_mark_eV": -1.0}}, "shares_within_0.3_eV_of_the_valence_band_top_percent": {"Se 4p": 39, "Br 4p": 37, "Cl 3p": 11, "Sc 3d": 10, "the rest": 2}, "shares_within_0.3_eV_of_the_conduction_band_bottom_percent": {"Sc 3d": 89, "Br 4p": 3, "Se 4p": 2, "Cl 3p": 2, "the rest": 4}, "shares_of_the_highest_filled_state_percent": {"Se 4p": 40, "Br 4p": 34, "Cl 3p": 18, "Sc 3d": 6, "the rest": 2}, "shares_of_the_lowest_empty_state_percent": {"Sc 3d": 91, "Br 4p": 3, "Cl 3p": 2, "Se 4p": 1, "the rest": 4}}, "structure": {"cell": {"a": 7.559, "c": 6.11}, "sites": [["Sc", "3d", 0.1588, 0.8412, 0], ["Se", "1a", 0, 0, 0.2544], ["Br", "1b", "1/3", "2/3", 0.7396], ["Br", "3d", 0.4984, 0.5016, 0.2351], ["Cl", "3d", 0.8432, 0.1568, 0.7685]], "relaxed_in": "r²SCAN+rVV10", "starting_structure": "a calculated one from the Open Quantum Materials Database"}, "ground_state": {"method": "r²SCAN+rVV10", "program": "our DFT code", "energy_above_hull_meV_per_atom": 26, "magnetic_order": "none"}, "notes_on_the_results": {"notes": ["Part of Sc 3d lies far down, among the s bands, which pull its lower mark down to −9.2 eV, and can pull its centre too, which comes out at −2.29 eV, so neither is given as a value."]}, "run_times": {"this_property": ["Our DFT code, r²SCAN+rVV10 single point with density of states (11 atoms, 4×4×4 k-mesh, 9×9×9 k-mesh for the density of states): 38 s on 16 vCPUs (Intel Xeon)."]}}